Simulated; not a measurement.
{"formula": "Y5CuAu4", "space_group": "P4/mmm", "property": "Bader charges", "method": {"name": "r²SCAN, with Bader's analysis of the density", "program": "our DFT code", "known_error": "In our tests on over 100 crystals, our DFT code's and VASP's mean charges of an element differed by 0.01 e in the median, and by about 0.3 e at most, in perchlorates, where our DFT code's match a calculation with all the electrons."}, "notes": ["Sites are numbered by element in the order of the structure's list, and are given only where an element's atoms differ by 0.05 e or more.", "A Bader charge is not an oxidation state: in a salt it's usually smaller, and in an alloy it also counts how the atoms share the space.", "Our own script averages the atoms' charges, and gives any maximum of the density on a bond between two like atoms of a non-metal or metalloid to those atoms.", "Electrons between the atoms, as in an electride, count as an atom's unless the density has a maximum there.", "The values leave out spin–orbit coupling."], "structure": {"cell": {"a": 3.565, "c": 17.798}, "sites": [["Y", "1a", 0, 0, 0], ["Y", "2g", 0, 0, 0.2026], ["Y", "2g", 0, 0, 0.4048], ["Cu", "1d", 0.5, 0.5, 0.5], ["Au", "2h", 0.5, 0.5, 0.1018], ["Au", "2h", 0.5, 0.5, 0.3046]], "relaxed_in": "r²SCAN", "starting_structure": "a calculated one from the Alexandria database"}, "values": {"mean_charges_e": {"Y": 1.69, "Cu": -1.47, "Au": -1.74}, "charges_of_unlike_sites_e": {"Y1": 1.73, "Y2": 1.73, "Y3": 1.62}, "mean_basin_volumes_Å3": {"Y": 15.8, "Cu": 25.4, "Au": 30.4}}, "ground_state": {"method": "r²SCAN", "program": "our DFT code", "energy_above_hull_meV_per_atom": 38, "magnetic_order": "none"}, "run_times": {"this_property": ["Our DFT code, r²SCAN single point with Bader charges (10 atoms, 392 k-points): 37 s on 4 vCPUs (AMD EPYC)."]}}